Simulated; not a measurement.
{"formula": "MgHfPd6", "space_group": "P4/mmm", "property": "orbital make-up of the electronic states", "method": {"name": "r²SCAN, with Löwdin's projections of the states", "program": "our DFT code", "known_error": "In our tests on 61 crystals, our DFT code and VASP agreed within 0.05 eV on a centre and 1 point on a share nine times in ten, but another choice of orbitals often changes a share by 10 to 60% of itself, and typically moves a centre by 0.1 eV, or by 0.3 for an early metal's d and 0.7 for a metal's p."}, "notes": ["Our DFT code projects the states on free atoms' orbitals, made orthogonal by Löwdin's method, and our own script averages over energy, so counts and shares are approximate.", "A shell's centre is the mean energy of the middle 80% of its filled states, over all its element's atoms, and its marks are the means around their 10% and 90% points. Its count includes its share of the bonds, so a formally empty shell has one too.", "Energies are from the Fermi level, and states are counted down to −12 eV, or −17 for Hf 5d. A shell may have gaps between its marks, so its centre is a mean and needn't be a level. Weight in a distant band can pull a mark far out, and the centre too.", "Densities of states are of both spins, and are converged to about 5%, except beside narrow peaks and in dips. Those at the Fermi level are averaged over about 0.1 eV, so beside a steep edge they take in its tail.", "The rest of the states lies in shells that aren't named, such as most elements' outer s, or in no orbital, as between the atoms. Most metals' empty p shells aren't projected on, so their neighbours' counts and shares take in part of that weight.", "These states are calculated without spin–orbit coupling, which would split Hf 5d."], "values": {"filled_shells": {"Hf 5d": {"electrons_per_atom": 2.7, "centre_eV": -3.06, "lower_mark_eV": -4.9, "upper_mark_eV": -0.6}, "Pd 4d": {"electrons_per_atom": 9.4, "centre_eV": -2.71, "lower_mark_eV": -4.5, "upper_mark_eV": -0.9}}, "states_at_the_fermi_level_per_eV_per_atom": 0.64, "mean_states_per_eV_per_atom_in_ranges_from_the_fermi_level": {"−1.5 to 0 eV": 1.15, "−0.3 to 0 eV": 0.97, "0 to 0.3 eV": 0.4, "0 to 1.5 eV": 0.17}, "shares_at_the_fermi_level_percent": {"Pd 4d": 69, "Hf 5d": 10, "the rest": 21}, "states_at_the_fermi_level_per_eV_per_atom_of_its_element": {"Hf 5d": 0.49, "Pd 4d": 0.59}}, "structure": {"cell": {"a": 3.971, "c": 7.875}, "sites": [["Mg", "1a", 0, 0, 0], ["Hf", "1b", 0, 0, 0.5], ["Pd", "1c", 0.5, 0.5, 0], ["Pd", "1d", 0.5, 0.5, 0.5], ["Pd", "4i", 0, 0.5, 0.251]], "relaxed_in": "r²SCAN", "starting_structure": "a calculated one from the Alexandria database"}, "ground_state": {"method": "r²SCAN", "program": "our DFT code", "energy_above_hull_meV_per_atom": 0, "magnetic_order": "none"}, "notes_on_the_results": {"notes": ["Within 1.5 eV of the Fermi level the density of states, per eV and atom and averaged over about 0.1 eV, is highest (1.89) at the lower end of that range. Within 1.5 eV of the Fermi level it is lowest (0.074) at +0.85 eV."]}, "run_times": {"this_property": ["Our DFT code, r²SCAN single point with density of states (8 atoms, 405 k-points, 2,601-point k-mesh for the density of states): 16 s on 16 vCPUs (AMD EPYC)."]}}